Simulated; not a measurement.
{"formula": "MnPtAl", "space_group": "P6_3/mmc", "property": "phonon-limited electrical resistivity", "method": {"name": "Harmonic phonons and their coupling to each spin's electrons by linear response in PBEsol, without spin–orbit coupling, and then the Boltzmann equation with the spins held in the ground state's order, whose result our own script scales to the converged plasma energies", "program": "dft", "known_error": "It leaves out magnons and disorder of the spins, and in our tests it gave 0.24 to 0.79 times the measured resistivities of seven magnets that are ordered at 300 K, and Fe's current a polarisation of 21%, against 77% measured in a film (arXiv:2412.20531)."}, "notes": ["The mesh of phonons stands for a supercell 13 Å wide.", "The resistivity that is given without an axis is the inverse of the conductivity's mean over directions, any mean free path is a mean too, and each plasma energy a root mean square.", "Magnons and disorder of the spins are left out. They add to the resistivity and mix the two spins' currents, the more so the nearer the ordering temperature is, which isn't calculated here. Spin–orbit coupling, which mixes the spins, is left out too, and may matter with Pt.", "A magnet's phonons are interpolated plainly, with no correction from the mesh for the Fermi surface, which can put λ a fifth or more off.", "These numbers are for spins that are held in order, which can itself make directions differ. If the real crystal orders only below 300 K, or not at all, then at 300 K its current isn't polarised, and any disordered moments may scatter more than the phonons do.", "It's in PBEsol since we don't run r²SCAN's linear response on magnets.", "The remaining notes are on the crystal's structure and ground state.", "r²SCAN can give a metal moments that are too large, or that the real one lacks, and can choose the wrong order.", "r²SCAN's large moments on Mn made several metals' volumes over 5% too large in our tests."], "caution": "Some of these results are doubtful; see the notes after them.", "values": {"resistivity_300K_microohm_cm": 13, "resistivity_by_axis_300K_microohm_cm": {"a": 12, "c": 15}, "current_weighted_mean_free_path_300K_nm": 12, "currents_spin_polarisation_towards_the_majority_percent": 53, "largest_size_of_that_polarisation_along_any_direction_percent": 73, "carriers_by_spin": {"majority": {"plasma_energy_eV": 4.0, "states_at_fermi_level_per_eV_per_atom": 0.2, "electron_phonon_coupling_lambda": 0.23, "transport_electron_phonon_coupling": 0.24}, "minority": {"plasma_energy_eV": 3.7, "states_at_fermi_level_per_eV_per_atom": 0.37, "electron_phonon_coupling_lambda": 0.63, "transport_electron_phonon_coupling": 0.66}}}, "structure": {"cell": {"a": 4.328, "c": 5.506}, "sites": [["Mn", "2a", 0, 0, 0], ["Pt", "2c", "1/3", "2/3", 0.25], ["Al", "2d", "1/3", "2/3", 0.75]], "relaxed_in": "r²SCAN", "starting_structure": "a calculated one from the Materials Project"}, "measured": ["The measured Néel temperature is 300 K, by neutron diffraction (Brück et al., Journal of Magnetism and Magnetic Materials, 1996)."], "ground_state": {"method": "r²SCAN", "program": "dft", "energy_above_hull_meV_per_atom": 0, "magnetic_order": "ferromagnetic"}, "notes_on_the_results": {"notes": ["The values aren't for the structure given, but for the one to which it relaxes again in PBEsol, where its volume is 5.5% smaller and its cell's proportions change by 3%. The moments within its atoms' spheres are 20% below the ground state's, and its net moment is 3.31 μB per formula unit, against the ground state's 4.01.", "The current is shared between the spins by Ziman's formula, as if only phonons scattered, and no collision flipped a spin. Its polarisation is then +53% in the mean over directions, and runs from +3% to +73% with the direction.", "Any mean free path isn't scaled to the converged plasma energies, and its convergence wasn't checked. With an eighth of the points on the mesh for the Fermi surface, the resistivity differs by up to 4%. For any spin that carries much of the current, the full mesh's density of states is within 3% of the converged one. The phonons' own mesh wasn't refined. The phonons were calculated directly at none of the wavevectors that would double the primitive cell, so an instability there could be missed."]}, "run_times": {"this_property": ["PBEsol single point, 2 runs (6 atoms, spin-polarised): 5 s (108 k-points) and 12 s (1,440 k-points) on 4 vCPUs (Intel Xeon).", "PBEsol relaxation (6 atoms, 567 k-points, spin-polarised, 6 steps): 13 s on 4 vCPUs (Intel Xeon).", "PBEsol DFPT electron–phonon coupling with its ground state and Boltzmann resistivity (6 atoms, 9×9×9 k-mesh, 3×3×3 q-mesh, 20×20×20 fine k- and q-mesh, spin-polarised): 11 min on 60 vCPUs (Intel Xeon).", "Together these used 11 vCPU-hours."]}}